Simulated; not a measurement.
{"material": "amorphous Si₅₅Ca₂₇Zr₁₈ oxide", "family": "silicate glasses and oxynitrides", "design": {"base": "Si", "second": "Zr", "second_percent": 18, "third": "Ca", "third_percent": 27, "fourth": null, "fourth_percent": 0, "nitrogen": 0}, "nominal_atomic_percent": {"Ca": 9.89, "O": 63.37, "Si": 20.15, "Zr": 6.59}, "method": "One cell of this glass, which learned potentials quenched from the melt and DFT then relaxed. One cell's values scatter about the glass's. Springs kept the hot anions from pairing. So fast a quench leaves more disorder than a real glass has, and the composition may really crystallise or unmix. VASP then calculated the cells in r²SCAN+rVV10 at one k-point, without spin. A cell counts as relaxed if no force is over 0.15 eV/Å. A learned potential proposes how the ions follow a strain or a field, and directions in which it slides are pinned. That can leave one cell's modulus a fifth too high. The moduli are Voigt's averages, an upper bound. Neighbours are counted within 1.32 times the cation's usual distance to its three nearest anions, and their means are over the cations. The mean bond length averages each kind of bond's median. The formation energy is from the elements' crystals and molecules, whose runs had their own cutoff and k-meshes, with no correction. The electrons' responses are plain r²SCAN's. The spectrum is of independent electrons on a finer mesh, with the empty bands raised by HSE06's shift. Tauc's line is fitted where α is 30,000 to 200,000 per cm, and no gap is given where it ends well below the cells' lowest transitions. The index is at 633 nm, from ε∞ in a finite field, with that spectrum's dispersion.", "check_against_measurements": {"summary": "Against measurements on dense films and bulk glasses of oxides and oxynitrides, this method's mean error, and its root-mean-square error in a change, were: density 1% low and 5% (45 cases); Young's modulus 18% low and 21% (29 cases); index 1% high and 3% (34 cases); dielectric constant κ 3% low and 37% (76 cases); Tauc gap 13% low and 23% (31 cases, and 1 with no value). Over amorphous materials of all sorts, they were 1% high and 2% for 50 bond lengths, and 1% high and 13% for 53 coordination numbers. No formation energy or thermal conductivity was compared.", "properties": {"density": {"bar": "met", "least_change_taken_as_resolved": "12%"}, "Young's modulus": {"bar": "missed, with an error in a change of 21% (23% among films), against a bar of 11% and 64% for predicting no change", "least_change_taken_as_resolved": "26%"}, "refractive index": {"bar": "missed, with an error in a change of 4.1% among films, against a bar of 3.5% and 19% for predicting no change", "least_change_taken_as_resolved": "7%"}, "dielectric constant κ": {"bar": "missed, with an error in a change of 37% (45% among films), against a bar of 15% and 90% for predicting no change", "least_change_taken_as_resolved": "57%"}, "Tauc gap": {"bar": "missed, with an error in a change of 23%, against a bar of 9% and 39% for predicting no change", "least_change_taken_as_resolved": "26%"}, "mean bond length": {"bar": "missed, with an error in a change of 2.7% among films, against a bar of 2% and 22% for predicting no change", "least_change_taken_as_resolved": "4%"}, "mean coordination number": {"bar": "missed, with an error in a change of 13% (15% among films), against a bar of 10% and 69% for predicting no change", "least_change_taken_as_resolved": "17%"}}}, "atoms_in_the_cell": {"Ca": 10, "O": 62, "Si": 20, "Zr": 6}, "density_g_per_cm3": 3.093, "youngs_modulus_gpa": 61.023, "mean_coordination": 5.0, "mean_bond_length_angstrom": 2.013, "formation_energy_ev_per_atom": -3.204, "static_dielectric_constant": 9.223, "refractive_index": 1.679, "tauc_gap_ev": 5.818, "bulk_modulus_gpa": 37.528, "shear_modulus_gpa": 24.827, "electronic_dielectric_constant": 2.766, "hse06_gap_between_levels_at_gamma_ev": 5.792, "failures": [], "structure_from_the_learned_potential": {"cubic_cell_side_angstrom": 11.028, "positions_angstrom": {"Ca": [[4.188, 8.923, 7.587], [2.674, 8.708, 1.212], [8.661, 5.978, 8.671], [8.08, 4.627, 2.413], [3.826, 1.843, 7.586], [2.806, 6.482, 5.224], [10.974, 3.708, 10.149], [3.244, 5.106, 0.373], [6.936, 8.772, 10.896], [9.612, 9.724, 8.046]], "O": [[1.288, 2.748, 8.273], [1.205, 4.367, 1.093], [3.375, 6.727, 1.95], [8.321, 8.018, 7.413], [5.26, 4.654, 10.022], [5.565, 2.672, 6.064], [1.528, 10.752, 4.195], [3.156, 8.88, 5.577], [6.675, 4.728, 7.636], [0.155, 7.712, 1.369], [6.082, 0.263, 4.363], [1.747, 3.837, 3.696], [5.845, 7.366, 7.813], [2.411, 11.003, 7.921], [5.981, 2.389, 8.52], [10.113, 5.699, 10.639], [1.563, 8.15, 3.65], [3.724, 6.625, 9.695], [0.827, 10.303, 1.629], [4.372, 0.302, 1.068], [4.214, 1.237, 9.724], [0.303, 10.499, 9.537], [0.414, 5.933, 3.263], [1.464, 7.079, 10.48], [8.213, 6.736, 2.288], [1.543, 4.51, 6.192], [2.254, 2.002, 5.708], [2.276, 1.412, 2.257], [10.098, 8.257, 10.12], [9.962, 8.208, 3.607], [10.274, 3.71, 2.771], [9.792, 4.007, 8.177], [5.17, 9.763, 9.878], [5.23, 6.85, 3.797], [3.019, 6.716, 7.421], [5.625, 5.734, 1.348], [10.856, 2.658, 5.117], [4.727, 5.491, 5.873], [7.133, 6.598, 5.551], [1.979, 8.541, 8.579], [8.373, 2.342, 3.783], [1.374, 5.402, 8.751], [3.493, 4.029, 7.967], [9.675, 0.961, 0.494], [5.497, 8.42, 1.758], [7.147, 6.552, 10.286], [8.66, 2.154, 9.448], [8.477, 10.455, 9.952], [0.156, 10.061, 6.515], [2.706, 10.204, 10.457], [6.497, 4.436, 4.073], [7.49, 8.963, 3.665], [7.196, 3.981, 0.377], [10.055, 1.231, 7.53], [3.649, 9.633, 3.176], [4.021, 2.906, 0.747], [6.948, 1.222, 0.15], [10.733, 1.135, 3.076], [8.744, 9.202, 1.425], [4.765, 2.146, 3.037], [8.011, 2.565, 6.827], [6.046, 9.007, 5.984]], "Si": [[4.229, 10.876, 10.511], [6.575, 3.174, 7.254], [3.827, 1.684, 1.813], [0.218, 7.51, 2.986], [1.881, 4.163, 7.804], [5.945, 5.74, 4.848], [6.933, 7.799, 6.657], [0.71, 4.473, 2.582], [6.416, 5.345, 10.991], [10.899, 7.056, 10.866], [1.773, 10.065, 9.108], [1.401, 3.239, 5.16], [8.549, 8.216, 2.733], [2.471, 9.416, 4.254], [4.951, 6.971, 2.17], [1.105, 0.403, 2.749], [2.27, 6.899, 8.961], [9.211, 2.541, 7.941], [8.395, 0.958, 10.522], [9.968, 2.389, 3.722]], "Zr": [[0.79, 0.74, 6.733], [10.221, 10.024, 0.318], [5.655, 9.433, 4.007], [5.669, 2.589, 10.493], [4.79, 5.666, 8.085], [6.301, 2.203, 4.26]]}}, "structure_relaxed_by_dft": {"cubic_cell_side_angstrom": 11.034, "positions_angstrom": {"Ca": [[4.175, 8.923, 7.589], [2.68, 8.717, 1.223], [8.676, 5.985, 8.669], [8.093, 4.621, 2.418], [3.853, 1.822, 7.58], [2.775, 6.494, 5.249], [10.982, 3.707, 10.168], [3.251, 5.108, 0.38], [6.942, 8.773, 10.882], [9.618, 9.714, 8.041]], "O": [[1.279, 2.733, 8.284], [1.214, 4.378, 1.092], [3.382, 6.736, 1.947], [8.311, 8.028, 7.418], [5.273, 4.65, 10.025], [5.561, 2.675, 6.067], [1.528, 10.77, 4.196], [3.119, 8.879, 5.595], [6.671, 4.726, 7.644], [0.142, 7.717, 1.361], [6.09, 0.268, 4.374], [1.753, 3.835, 3.701], [5.835, 7.375, 7.828], [2.423, 11.005, 7.935], [5.995, 2.367, 8.52], [10.112, 5.697, 10.639], [1.564, 8.171, 3.629], [3.732, 6.623, 9.71], [0.828, 10.302, 1.628], [4.366, 0.305, 1.074], [4.203, 1.249, 9.736], [0.307, 10.504, 9.551], [0.435, 5.942, 3.261], [1.459, 7.079, 10.489], [8.225, 6.731, 2.288], [1.536, 4.503, 6.21], [2.266, 2.001, 5.72], [2.265, 1.426, 2.246], [10.093, 8.262, 10.112], [9.968, 8.209, 3.61], [10.291, 3.715, 2.773], [9.803, 4.015, 8.179], [5.184, 9.782, 9.879], [5.245, 6.86, 3.788], [3.023, 6.717, 7.437], [5.634, 5.742, 1.339], [10.864, 2.654, 5.118], [4.712, 5.508, 5.875], [7.122, 6.603, 5.565], [1.97, 8.536, 8.591], [8.377, 2.351, 3.772], [1.387, 5.39, 8.769], [3.5, 4.012, 7.97], [9.683, 0.967, 0.487], [5.502, 8.433, 1.745], [7.156, 6.552, 10.276], [8.66, 2.16, 9.441], [8.485, 10.467, 9.951], [0.2, 10.049, 6.55], [2.716, 10.196, 10.463], [6.493, 4.445, 4.072], [7.495, 8.957, 3.67], [7.214, 3.983, 0.381], [10.056, 1.226, 7.524], [3.655, 9.642, 3.192], [4.022, 2.911, 0.747], [6.95, 1.229, 0.153], [10.732, 1.137, 3.064], [8.748, 9.203, 1.42], [4.755, 2.148, 3.047], [8.02, 2.579, 6.817], [6.019, 9.006, 5.983]], "Si": [[4.231, 10.888, 10.518], [6.578, 3.17, 7.256], [3.822, 1.691, 1.816], [0.219, 7.518, 2.98], [1.885, 4.147, 7.818], [5.936, 5.748, 4.848], [6.916, 7.807, 6.666], [0.721, 4.478, 2.586], [6.432, 5.345, 10.994], [10.895, 7.061, 10.865], [1.777, 10.064, 9.116], [1.406, 3.235, 5.168], [8.555, 8.217, 2.731], [2.464, 9.427, 4.262], [4.962, 6.979, 2.163], [1.104, 0.407, 2.745], [2.27, 6.898, 8.977], [9.221, 2.547, 7.935], [8.397, 0.969, 10.521], [9.975, 2.392, 3.72]], "Zr": [[0.797, 0.746, 6.753], [10.228, 10.036, 0.315], [5.66, 9.443, 3.997], [5.666, 2.595, 10.491], [4.791, 5.662, 8.092], [6.305, 2.212, 4.263]]}}, "run_times": ["melt and quench on the learned potential PET-MAD-S 1.6 (with VASP's single points, to correct its pressure), 6 runs (98 to 101 atoms): 4,847 to 8,104 s each on 4 vCPUs (AMD EPYC, Intel Xeon).", "r²SCAN+rVV10 relaxation in VASP, 6 runs (98 to 101 atoms): 480 to 1,494 s each on 16 vCPUs (AMD EPYC, Intel Xeon).", "r²SCAN response to a field in VASP, 4 runs (98 to 101 atoms): 1,104 to 2,788 s each on 16 vCPUs (AMD EPYC, Intel Xeon).", "r²SCAN+rVV10 force constants in VASP, 4 runs (98 to 101 atoms): 442 to 859 s each on 16 vCPUs (AMD EPYC, Intel Xeon).", "r²SCAN+rVV10 elastic constants in VASP, 6 runs (98 to 101 atoms): 809 to 1,252 s each on 16 vCPUs (AMD EPYC).", "HSE06 levels in VASP, 4 runs (98 to 101 atoms): 145 to 396 s each on 16 vCPUs (AMD EPYC).", "r²SCAN optical spectrum in VASP, 4 runs (98 to 101 atoms): 605 to 781 s each on 16 vCPUs (AMD EPYC, Intel Xeon)."]}